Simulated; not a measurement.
{"formula": "Hf3ZrN3", "space_group": "I-43m", "property": "magnetic ground state among collinear orders", "method": {"name": "r²SCAN", "program": "dft", "known_error": "On metals with no moment on V to Ni or in an f shell in our tests, it told rightly whether a magnet has a net moment or is an antiferromagnet in 4 of 7, gave moments to 7 of 18 that have no magnetic order, and made weak magnets' moments several times too large. Its competing phases and elements may have used any of our builds. Put on one zero, their energies agreed within 0.13 meV per atom in nine of ten, but about one magnetic run in fifty ended in another state."}, "notes": ["The moments are spins alone, and a site's is that within a sphere whose radius is about 0.4 of its atom's shortest bond.", "The values with spin–orbit coupling rest on a further run, with no atom moved and the spins started along c. All the others leave it out.", "The polarisation is averaged over about 0.1 eV."], "caution": "Some of these results are doubtful; see the notes after them.", "values": {"magnetic_order": "ferromagnetic", "kind_of_order_is_decided_in_this_method": false, "net_moment_μB_per_formula_unit": 0.48, "magnetisation_T": 0.06, "site_moments_μB": {"Zr": 0.12}, "spin_polarisation_at_fermi_level_percent": 12, "with_spin_orbit": {"net_spin_moment_μB_per_formula_unit": 0.26}, "without_it_on_the_same_k_points": {"net_spin_moment_μB_per_formula_unit": 0.26}, "list_of_orders": [{"order": "parallel spins", "energy_meV_per_magnetic_atom": 0}, {"order": "no moments", "energy_meV_per_magnetic_atom": 7.3}]}, "structure": {"cell": {"a": 9.082}, "sites": [["Hf", "24g", 0.1258, 0.1258, 0.3799], ["Zr", "8c", 0.3729, 0.3729, 0.3729], ["N", "24g", 0.1245, 0.1245, 0.6208]], "relaxed_in": "r²SCAN", "starting_structure": "a calculated one from the Alexandria database"}, "ground_state": {"method": "r²SCAN", "program": "dft", "energy_above_hull_meV_per_atom": 68}, "notes_on_the_results": {"notes": ["By their coarse meshes of k-points, the list's energies can be several meV off.", "The magnetic order is undecided, since a rougher run with opposed spins, which are slight within the atomic spheres, ended near or below parallel spins and wasn't followed up. The values are for the lowest of the other states. DFT often gives a metal weak moments that the real one lacks, so this one's may not be real.", "No state is clearly lower than this one, of those found from six collinear starts. The list's distances and energies, per Zr, are from rougher runs with fewer k-points, on the structure relaxed from parallel spins. With the full k-points, and relaxed only where that promised a gain, the best other state lies 4.8 meV per Zr higher. Most of the moment lies outside the spheres of the atoms that count as magnetic, so these energies aren't couplings between those atoms' spins. One rougher run, whose opposed spins are slight within the atomic spheres, ended 2.4 meV per Zr above parallel spins, and isn't counted among the other states. So parallel spins may lead by less or not at all.", "Its states at the Fermi level have no value with spin–orbit coupling, since the ground state and the further runs with it and without it don't all have the same net moment, which may or may not be the coupling's doing."]}}